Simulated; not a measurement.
{"series": "Core levels after adsorption of water and the alcohols, ROH, on bare bixbyite In₂O₃(111)", "what_changes": "the group R", "about": "These values are gathered from the members' own records, and the series may have further members that aren't given here. A pair of members is compared in the methods that have both. The methods disagree on it if two put it in opposite orders, each by more than any stated margin, and it's otherwise too close to tell if one is within that margin. Signs are counted likewise. A percentage is null where the mean size is within the margin. Agreement between methods doesn't show that they're right.", "quantities": [{"quantity": "O 1s binding energy from the clean face's vacuum level, in eV", "methods_and_checks": ["Plane-wave PAW DFT in VASP 6.6.1, as the difference of total energies with and without a core hole, corrected on a surface for the hole's periodic images. Each functional takes the same structure, which r²SCAN+rVV10 in our DFT code relaxed, mostly from a learned potential's proposal. Each element's binding energies are tied to one measured line, so the functionals' agreement on their size shows little, and it's their changes between members that test them. The runs have a frozen core, and on our test molecules r²SCAN's 2p shifts of Al, Si, P and S were on average 6 to 7% larger than all-electron PySCF's, by up to 0.6 eV, and some metals' were off by as large a share or more. A small shift whose initial- and final-state parts nearly cancel can be off by a larger one. A member with unlike atoms of an element gives the sort that its note names. Unless the quantity names an element, that atom can be of another element from one member to the next, as the one that binds comes first. Outside metals each face has its own zero, its vacuum level, so a change of binding energy between faces includes that of their potentials, and spectra wouldn't show it as it stands. Members can differ in their site and coverage, and their own records have the known errors."], "members": [{"member": "MeOH", "note": "1s of O in MeOH, bonded to H and C, and to In of the surface", "r²SCAN": 538.26, "HSE06": 538.27, "PBEsol": 538.26}, {"member": "EtOH", "note": "1s of O in EtOH, bonded to H and C, and to In of the surface", "r²SCAN": 538.06, "HSE06": 538.04, "PBEsol": 538.05}, {"member": "iPrOH", "note": "1s of O in iPrOH, bonded to H and C, and to In of the surface", "r²SCAN": 537.91, "HSE06": 537.9, "PBEsol": 537.91}], "agreement": {"margin": 0.1, "all methods": {"on_each_member's_sign": {"agree": 3, "disagree": 0}, "on_each_pair's_order": {"agree": 3, "disagree": 0}}, "HSE06 against r²SCAN": {"on_each_member's_sign": {"agree": 3, "disagree": 0}, "on_each_pair's_order": {"agree": 3, "disagree": 0}, "mean_difference": -0.00667, "mean_absolute_difference_as_percent_of_the_mean_size": 0.0, "mean_absolute_difference_in_changes_between_members_as_percent_of_their_mean_size": 8.6}, "PBEsol against r²SCAN": {"on_each_member's_sign": {"agree": 3, "disagree": 0}, "on_each_pair's_order": {"agree": 3, "disagree": 0}, "mean_difference": -0.00333, "mean_absolute_difference_as_percent_of_the_mean_size": 0.0, "mean_absolute_difference_in_changes_between_members_as_percent_of_their_mean_size": 2.9}}}, {"quantity": "shift of the named atom's line from the free molecule's, in eV", "methods_and_checks": ["Plane-wave PAW DFT in VASP 6.6.1, as the difference of total energies with and without a core hole, corrected on a surface for the hole's periodic images. Each functional takes the same structure, which r²SCAN+rVV10 in our DFT code relaxed, mostly from a learned potential's proposal. Each element's binding energies are tied to one measured line, so the functionals' agreement on their size shows little, and it's their changes between members that test them. The runs have a frozen core, and on our test molecules r²SCAN's 2p shifts of Al, Si, P and S were on average 6 to 7% larger than all-electron PySCF's, by up to 0.6 eV, and some metals' were off by as large a share or more. A small shift whose initial- and final-state parts nearly cancel can be off by a larger one. A member with unlike atoms of an element gives the sort that its note names. Unless the quantity names an element, that atom can be of another element from one member to the next, as the one that binds comes first. Outside metals each face has its own zero, its vacuum level, so a change of binding energy between faces includes that of their potentials, and spectra wouldn't show it as it stands. Members can differ in their site and coverage, and their own records have the known errors."], "members": [{"member": "MeOH", "note": "1s of O in MeOH, bonded to H and C, and to In of the surface; counted from free MeOH's O bonded to H and C", "r²SCAN": -0.84, "HSE06": -0.83, "PBEsol": -0.92}, {"member": "EtOH", "note": "1s of O in EtOH, bonded to H and C, and to In of the surface; counted from free EtOH's O bonded to H and C", "r²SCAN": -0.71, "HSE06": -0.72, "PBEsol": -0.78}, {"member": "iPrOH", "note": "1s of O in iPrOH, bonded to H and C, and to In of the surface; counted from free iPrOH's O bonded to H and C", "r²SCAN": -0.58, "HSE06": -0.6, "PBEsol": -0.65}], "agreement": {"margin": 0.1, "all methods": {"on_each_member's_sign": {"agree": 3, "disagree": 0}, "on_each_pair's_order": {"agree": 3, "disagree": 0}}, "HSE06 against r²SCAN": {"on_each_member's_sign": {"agree": 3, "disagree": 0}, "on_each_pair's_order": {"agree": 3, "disagree": 0}, "mean_difference": -0.00667, "mean_absolute_difference_as_percent_of_the_mean_size": 1.9, "mean_absolute_difference_in_changes_between_members_as_percent_of_their_mean_size": 11.5}, "PBEsol against r²SCAN": {"on_each_member's_sign": {"agree": 3, "disagree": 0}, "on_each_pair's_order": {"agree": 3, "disagree": 0}, "mean_difference": -0.0733, "mean_absolute_difference_as_percent_of_the_mean_size": 10.3, "mean_absolute_difference_in_changes_between_members_as_percent_of_their_mean_size": 3.8}}}, {"quantity": "C 1s binding energy from the clean face's vacuum level, in eV", "methods_and_checks": ["Plane-wave PAW DFT in VASP 6.6.1, as the difference of total energies with and without a core hole, corrected on a surface for the hole's periodic images. Each functional takes the same structure, which r²SCAN+rVV10 in our DFT code relaxed, mostly from a learned potential's proposal. Each element's binding energies are tied to one measured line, so the functionals' agreement on their size shows little, and it's their changes between members that test them. The runs have a frozen core, and on our test molecules r²SCAN's 2p shifts of Al, Si, P and S were on average 6 to 7% larger than all-electron PySCF's, by up to 0.6 eV, and some metals' were off by as large a share or more. A small shift whose initial- and final-state parts nearly cancel can be off by a larger one. A member with unlike atoms of an element gives the sort that its note names. Unless the quantity names an element, that atom can be of another element from one member to the next, as the one that binds comes first. Outside metals each face has its own zero, its vacuum level, so a change of binding energy between faces includes that of their potentials, and spectra wouldn't show it as it stands. Members can differ in their site and coverage, and their own records have the known errors."], "members": [{"member": "MeOH", "note": "1s of C in MeOH, bonded to 3 H and O", "r²SCAN": 291.99, "HSE06": 292.03, "PBEsol": 291.87}, {"member": "EtOH", "note": "1s of C in EtOH, bonded to 2 H, O and C", "r²SCAN": 292.1, "HSE06": 292.15, "PBEsol": 292.02}, {"member": "iPrOH", "note": "1s of C in iPrOH, bonded to H, O and 2 C", "r²SCAN": 292.08, "HSE06": 292.14, "PBEsol": 292.06}], "agreement": {"margin": 0.1, "all methods": {"on_each_member's_sign": {"agree": 3, "disagree": 0}, "on_each_pair's_order": {"agree": 1, "disagree": 0, "too_close_to_tell": 2}}, "HSE06 against r²SCAN": {"on_each_member's_sign": {"agree": 3, "disagree": 0}, "on_each_pair's_order": {"agree": 1, "disagree": 0, "too_close_to_tell": 2}, "mean_difference": 0.05, "mean_absolute_difference_as_percent_of_the_mean_size": 0.0, "mean_absolute_difference_in_changes_between_members_as_percent_of_their_mean_size": null}, "PBEsol against r²SCAN": {"on_each_member's_sign": {"agree": 3, "disagree": 0}, "on_each_pair's_order": {"agree": 1, "disagree": 0, "too_close_to_tell": 2}, "mean_difference": -0.0733, "mean_absolute_difference_as_percent_of_the_mean_size": 0.0, "mean_absolute_difference_in_changes_between_members_as_percent_of_their_mean_size": null}}}, {"quantity": "shift from the substrate's own line, of a surface atom that the species has changed, in eV", "methods_and_checks": ["Plane-wave PAW DFT in VASP 6.6.1, as the difference of total energies with and without a core hole, corrected on a surface for the hole's periodic images. Each functional takes the same structure, which r²SCAN+rVV10 in our DFT code relaxed, mostly from a learned potential's proposal. Each element's binding energies are tied to one measured line, so the functionals' agreement on their size shows little, and it's their changes between members that test them. The runs have a frozen core, and on our test molecules r²SCAN's 2p shifts of Al, Si, P and S were on average 6 to 7% larger than all-electron PySCF's, by up to 0.6 eV, and some metals' were off by as large a share or more. A small shift whose initial- and final-state parts nearly cancel can be off by a larger one. A member with unlike atoms of an element gives the sort that its note names. Unless the quantity names an element, that atom can be of another element from one member to the next, as the one that binds comes first. Outside metals each face has its own zero, its vacuum level, so a change of binding energy between faces includes that of their potentials, and spectra wouldn't show it as it stands. Members can differ in their site and coverage, and their own records have the known errors."], "members": [{"member": "MeOH", "note": "3d5/2 of surface In bonded to 5 O, and to O of the species", "r²SCAN": -0.1, "HSE06": -0.11, "PBEsol": -0.07}, {"member": "EtOH", "note": "3d5/2 of surface In bonded to 5 O, and to O of the species", "r²SCAN": -0.08, "HSE06": -0.08, "PBEsol": -0.05}, {"member": "iPrOH", "note": "3d5/2 of surface In bonded to 5 O, and to O of the species", "r²SCAN": -0.06, "HSE06": -0.07, "PBEsol": -0.04}], "agreement": {"margin": 0.1, "all methods": {"on_each_member's_sign": {"agree": 0, "disagree": 0, "too_close_to_tell": 3}, "on_each_pair's_order": {"agree": 0, "disagree": 0, "too_close_to_tell": 3}}, "HSE06 against r²SCAN": {"on_each_member's_sign": {"agree": 0, "disagree": 0, "too_close_to_tell": 3}, "on_each_pair's_order": {"agree": 0, "disagree": 0, "too_close_to_tell": 3}, "mean_difference": -0.00667, "mean_absolute_difference_as_percent_of_the_mean_size": null, "mean_absolute_difference_in_changes_between_members_as_percent_of_their_mean_size": null}, "PBEsol against r²SCAN": {"on_each_member's_sign": {"agree": 0, "disagree": 0, "too_close_to_tell": 3}, "on_each_pair's_order": {"agree": 0, "disagree": 0, "too_close_to_tell": 3}, "mean_difference": 0.0267, "mean_absolute_difference_as_percent_of_the_mean_size": null, "mean_absolute_difference_in_changes_between_members_as_percent_of_their_mean_size": null}}}]}